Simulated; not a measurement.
{"formula": "BaCa(CO3)2", "space_group": "P2_1/m", "property": "point defect", "of": {"defect": "interstitial Ca"}, "method": {"name": "HSE06 supercell at one k-point, with the atoms held where r²SCAN left them after a search in PBEsol, and corrected for its size", "program": "VASP 6.6.1, with our DFT code for the band gap and the permittivities, and pydefect 0.10.1 for the correction", "known_error": "This sort of defect wasn't checked systematically, but donors' levels deeper than 0.1 eV were 0.3 eV from measured ones on average, and anion vacancies' 0.5 eV."}, "notes": ["Charges from +2 to 0 were calculated, in a supercell of 80 atoms whose images lie 10.3 Å apart. There, at one mean-value k-point, away from Γ, VASP relaxed seven defect structures with PBEsol, and then, with r²SCAN, the best at each charge that the defect held. A relaxation stops, often at its first step in the second functional, once it is predicted to gain under 4 meV more in the first or 8 meV in the second, and that gain is counted. One that runs out of steps may have up to 50 meV left. The size correction (after Kumagai and Oba) uses a static permittivity of 7.4 to 9.6 by axis.", "Only its likeliest places were calculated, so a lower one may have been missed. Only the nearest neighbours are listed, so longer bonds may be left out.", "The remaining notes are on the crystal's structure and ground state.", "The gap in r²SCAN is typically 20 to 30% too narrow, by our tests."], "caution": "Some of these results are doubtful; see the notes after them.", "values": {"host_band_gap_eV": 6.72, "stable_charges": [2, 1, 0], "further_charges_may_be_stable": true, "transition_levels": [{"charges": "+2/+1", "above_valence_band_eV": 3.72, "below_conduction_band_eV": 3.01}, {"charges": "+1/0", "above_valence_band_eV": 4.22, "below_conduction_band_eV": 2.5}]}, "structure": {"cell": {"a": 6.541, "b": 5.249, "c": 8.094, "beta": 106.21}, "sites": [["Ba", "2e", 0.2102, 0.25, 0.3518], ["Ca", "2e", 0.3038, 0.25, 0.8767], ["C", "2e", 0.7478, 0.25, 0.399], ["C", "2e", 0.7531, 0.25, 0.8854], ["O", "2e", 0.64, 0.25, 0.5085], ["O", "2e", 0.9374, 0.25, 0.8638], ["O", "4f", 0.1923, 0.5382, 0.6538], ["O", "4f", 0.3475, 0.5394, 0.1064]], "relaxed_in": "r²SCAN", "starting_structure": "a measured one from the Crystallography Open Database"}, "ground_state": {"method": "r²SCAN", "program": "our DFT code", "energy_above_hull_meV_per_atom": 0, "magnetic_order": "none"}, "notes_on_the_results": {"notes": ["VASP then ran HSE06 on three of the defect's structures and on the perfect cell, with the atoms held. Those are the states that were stable in r²SCAN or might become so, and the hybrid hasn't tested any other charge. The valence-band top is the perfect cell's highest level, moved by r²SCAN's step from its k-point to the true top, and the gap of 6.7 eV is HSE06's by our DFT code.", "As the Fermi level rises through the gap, the defect's charge goes from +2 to +1, then 0. (+2/+1) lies 3.72 eV above the valence-band top and 3.01 eV below the conduction-band bottom. (+1/0) lies 4.22 eV above the valence-band top and 2.50 eV below the conduction-band bottom. No negative state was found to be stable in the gap.", "Counting from the valence-band top, the study from r²SCAN's energies, in the same gap, has (+2/+1) at 3.53 eV; (+1/0) at 4.08 eV.", "At a charge of +2, it has 6 O at 2.17 to 2.29 Å and 2 C at 2.41 to 2.57 Å. At a charge of +1, with one unpaired electron and 56% of the atoms' spin on one C, it has 6 O at 2.19 to 2.34 Å and 1 C at 2.30 Å. At a charge of 0, it has 6 O at 2.17 to 2.26 Å and 1 C at 2.38 Å.", "No run was made at a negative charge, since the search stops where PBEsol shows no level of the defect's own for more electrons, so such a state isn't ruled out.", "HSE06 often makes so wide a gap too narrow, by a few tenths of an eV or, in the widest, by over 2 eV, so levels may lie further from one edge or both than is given, and one just inside the true gap may be missed."]}, "run_times": {"this_property": ["Our DFT code, r²SCAN single point (20 atoms, 36 k-points): 9 s on 4 vCPUs (AMD EPYC).", "Our DFT code, HSE06 single point with band energies (20 atoms, 24 k-points, bands at 2 k-points): 53 s on 16 vCPUs (AMD EPYC).", "Our DFT code, r²SCAN single point with band energies (20 atoms, 72 k-points, bands at 4 k-points): 15 s on 4 vCPUs (AMD EPYC).", "Our DFT code, r²SCAN DFPT Γ-point phonons, permittivity and Born charges with their ground state (20 atoms, 36 k-points, further k-points of its own for the field's response): 36 s on 16 vCPUs (AMD EPYC).", "pydefect, finite-size charge corrections, 9 runs: 2 to 3 s each on 4 vCPUs, summing to 19 s.", "Its runs, timed or not, include those on the perfect crystal, and the semilocal search for the defect's structures."]}}